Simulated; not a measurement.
{"formula": "YH2", "space_group": "Fm-3m", "property": "relaxed structure and ground state", "method": {"name": "BLYP", "program": "dft", "in_general": "The crystal is relaxed with density functional theory in a plane-wave PAW code, using BLYP, a GGA functional, with spin. DFT starts from a learned potential's guess (PET-MAD or PET-OMat) where that lies near the starting structure, and from the starting structure too where the guess goes far. A few collinear magnetic orders are tried wherever a moment survives, and the relaxation keeps the starting symmetry unless such an order lowers it. All this is at 0 K, for perfectly ordered crystals, without zero-point energy, spin–orbit coupling, a Hubbard U or long-range dispersion forces."}, "values": {"volume_Å3_per_atom": 12.1, "density_g_per_cm3": 4.16, "formation_energy_eV_per_atom": -0.704, "band_gap_eV": 0.0, "magnetic_order": "none"}, "structure": {"cell": {"a": 5.256}, "sites": [["Y", "4a", 0, 0, 0], ["H", "8c", 0.25, 0.25, 0.25]], "relaxed_in": "BLYP", "starting_structure": "a measured one from the Crystallography Open Database", "before_relaxation": {"space_group": "Fm-3m", "cell": {"a": 5.199}, "sites": [["Y", "4a", 0, 0, 0], ["H", "8c", 0.25, 0.25, 0.25]]}}, "measured": ["Measured at an unlisted temperature: a = 5.199 Å (Wyckoff, Crystal Structures, volume 1, 1963; COD 9009050). The relaxed volume is 3.3% larger."], "notes_on_the_results": {"notes": ["Relaxed YH₂: space group Fm-3m, 3 atoms in the primitive cell, 12.10 Å³ per atom, 4.16 g/cm³", "Neighbours: Y has 8 H at 2.28 Å [YH₈ cube]. H has 4 Y at 2.28 Å. The shortest Y–Y distance is 3.72 Å.", "Formation energy: −0.704 eV per atom, from hcp Y (space group P6_3/mmc) and H₂ molecules.", "Magnetism: no moments. No lower state came from starting with parallel spins.", "Band gap (BLYP): none, so it is a metal. The density of states at the Fermi level, averaged over about 0.1 eV, is 0.25 per eV per atom."]}, "run_times": {"this_calculation": ["The learned potential PET-MAD, first guess at the structure, which DFT may not use (3 atoms): 15 s on 4 vCPUs (Intel Xeon).", "BLYP single point, 4 runs (3 atoms): from 4 s (1,024 k-points, spin-polarised, light settings) to 7 s (6×6×6 k-mesh, spin-polarised) on 4 vCPUs, summing to 20 s.", "BLYP relaxation, 2 runs (3 atoms): 5 s (1,024 k-points, 5 steps) and 6 s (18×18×18 k-mesh, 4 steps) on 4 vCPUs.", "BLYP single point with band energies (3 atoms, 11×11×11 k-mesh, bands at 199 k-points): 5 s on 4 vCPUs (AMD EPYC).", "Together these used 3.4 vCPU-minutes."]}}